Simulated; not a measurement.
{"formula": "ZnRhF6", "space_group": "P-31c", "property": "a calculation that gave no result", "of": {"calculation": "magnetocrystalline anisotropy", "settings": {"functional": "r2SCAN", "self-consistent": true}}, "method": {"name": "magnetocrystalline anisotropy, for the crystal as relaxed in r²SCAN", "program": "dft"}, "notes": ["The remaining notes are on the crystal's structure and ground state.", "r²SCAN can choose the wrong magnetic order, or give one to a crystal that really has none."], "caution": "The crystal's structure or ground state is in some doubt; see the notes after the results.", "structure": {"cell": {"a": 4.905, "c": 9.239}, "sites": [["Zn", "2c", "1/3", "2/3", 0.25], ["Rh", "2b", 0, 0, 0], ["F", "12i", 0.0113, 0.3227, 0.1218]], "relaxed_in": "r²SCAN", "starting_structure": "a calculated one from the Alexandria database"}, "ground_state": {"method": "r²SCAN", "program": "dft", "energy_above_hull_meV_per_atom": 6, "magnetic_order": "antiferromagnetic"}, "notes_on_the_results": {"notes": ["The anisotropy is not settled, since letting the spins cant changes it by more than their canting explains, as where the runs fill the orbitals in different ways. The finest k-mesh has 75 points, with a smearing of 0.05 eV.", "The remaining notes are on the crystal's structure and ground state.", "The crystal lies 6 meV per atom above another structure of this formula, one from the Materials Project in space group R-3.", "Without a U, the gap in r²SCAN of a compound with moments on an open d shell can be several times too narrow.", "The ground state leaves out spin–orbit coupling, which is strong on Rh, and can change or remove the moments, and with them the order and any gap."]}, "run_times": {"this_calculation": ["r²SCAN single point with force-theorem magnetic anisotropy, stopped by an error (16 atoms, 75 k-points, spin-polarised): 22 s on 16 vCPUs (AMD EPYC).", "r²SCAN single point (16 atoms, 75 k-points, spin-polarised): 31 s on 4 vCPUs (AMD EPYC).", "pymatgen, Ewald sums of magnetic dipoles: 1 s on 4 vCPUs (AMD EPYC).", "r²SCAN+SOC single point, 4 runs (16 atoms, 75 k-points): 26 s to 8.0 min each on 16 vCPUs (AMD EPYC), summing to 11 min.", "Together these used 3.1 vCPU-hours."]}}